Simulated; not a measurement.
{"material": "amorphous SiO₂/largely crystalline HfO₂ with an oxide layer of 75% Sc and 25% Y", "family": "dipole layers between amorphous silica and largely crystalline hafnia", "design": {"dopant": "Y", "codopant": "Sc", "share": 75}, "added_cations_1e14_per_cm2": {"Sc": 5.44, "Y": 1.81}, "method": "Learned potentials made this structure. NEP89 quenched the two films, and PET-MAD relaxed them, and then, with every mass set to 25 u, melted the middle of the stack at 5000 K, held it at 3200 K for 4.5 ps, cooled it to 1400 K in 9 ps and then to 100 K, and relaxed it. r²SCAN at 500 eV (PAW, Γ point, dipole correction) then relaxed it for up to 12 steps, towards 0.12 eV/Å. Atoms tagged 0 stayed where the potentials put them, and those tagged 2 moved as one body. The undoped stacks' and crystalline oxides' values were calculated beforehand in the DFT code, with the same PAW files. A threshold shift is the vacuum step of a blank, which is the same stack with a layer of HfO₂, less this stack's.", "check_against_measurements": "This method missed its check: for six elements, differences between mean shifts were 0.32 V off, where 0.25 was allowed and predicting no change gives 0.44. That supports a large change's direction, and not its size. The other quantities are unchecked. Measured with Sc alone, in other stacks: −0.05 V for a whole film of its oxide, with fixed charge taken out (Adachi et al., ECS Transactions 11(4), 157, 2007). Measured with Y alone, in other stacks: −0.14 V for 0.1 nm of its oxide, and −0.22 V for 0.7 nm (Zheng et al., IEEE Transactions on Electron Devices, 2022).", "limits": "There is no silicon channel, gate metal or fixed charge, and the layer was put at the interface by hand. The potentials have no explicit long-range electrostatics. PET-MAD's energies favour large dipoles more than r²SCAN's do, so it probably exaggerates differences between layers. The slab's free faces can set its gap. The melt's height is fixed by an assumed volume for each oxide, which the added thickness mostly repeats.", "note": "This is one small glass. Its step scatters from glass to glass by 0.6 to 1.2 V, depending on the layer, so only the mean of many is a prediction. A state's shares are as the DFT code divides it among the atoms, and another division would give other shares.", "zero_of_the_shifts": "The blank only adds HfO₂ to HfO₂, which should shift nothing, yet its vacuum step lies 0.26 ± 0.05 V from that of the stack with no layer, for an unknown cause. So the zero of these shifts is unsure by about that much, and those from the blank were mostly more negative than the measured ones. This layer's mean shift is negative from the blank and positive from the stack with no layer, so the calculation doesn't show which way it moves a threshold.", "threshold_shift_of_all_cells_V": {"mean": -0.136, "standard_error": 0.066, "cells": 128, "mean_from_the_stack_with_no_layer": 0.129}, "r2SCAN": {"vacuum_step_hafnia_less_silica_eV": -1.622, "slab_gap_eV": 4.095, "highest_filled_state_shares": {"Si": 0.02, "O": 0.94, "Hf": 0.0, "Sc": 0.01, "Y": 0.02}, "lowest_empty_state_shares": {"Si": 0.01, "O": 0.36, "Hf": 0.41, "Sc": 0.22, "Y": 0.0}, "threshold_shift_V": -0.46, "largest_force_left_eV_per_angstrom": 0.063, "dopants": {"Sc": {"effective_coordination_number": 4.71, "oxygen_bond_angstrom": 2.079, "share_of_its_oxygens_on_Si": 0.25, "share_of_its_oxygens_on_Hf": 0.75}, "Y": {"effective_coordination_number": 6.3, "oxygen_bond_angstrom": 2.301, "share_of_its_oxygens_on_Si": 0.14, "share_of_its_oxygens_on_Hf": 0.79}}, "Si_O_Si_bridges": 41, "oxygens_on_one_Si": 14, "O_O_bonds": 0}, "structure_from_the_learned_potentials": {"cell_angstrom": [10.5, 10.5, 29.0], "elements": "Si Si Si O O Si O Si O O O O O Si O Si O Si O O O Si O O Si O O O O O Si Si Si O Si Si O Si O O O O Si O Si O O O O O Si Si O O O Si Si O O O Si O O Si O O O O O O O O Hf O O O Hf O O O O O O O O O O O Hf Hf O O O O Hf O Hf Hf Hf Hf Hf O O O O Hf O Hf O Hf Hf O O O O Hf O O Hf O Hf Hf Hf O O Hf Hf O Hf Hf O O O O Hf O O O O O O O O O O Sc Sc O O Sc O Sc O Y O Sc Y O O O O O Sc O", "tags": "10000010011110101010001000001111110011000001101000111111111011110110100012221221221222211111122111212121121212221121112221122111221221211122122111111111111111111111", "positions_angstrom": [[3.677, 6.702, 12.07], [4.351, 6.326, 8.863], [2.448, 8.462, 8.014], [2.838, 4.144, 6.174], [7.627, 9.33, 5.316], [5.653, 1.527, 7.764], [5.223, 0.68, 9.038], [7.677, 0.293, 6.011], [6.146, 0.677, 6.444], [4.08, 9.274, 15.146], [9.443, 6.143, 12.155], [4.0, 6.473, 10.472], [5.474, 4.982, 15.554], [7.079, 5.138, 6.117], [7.274, 9.165, 14.631], [1.261, 4.443, 6.424], [10.43, 3.384, 10.385], [0.442, 7.311, 6.365], [3.877, 9.882, 10.841], [1.574, 8.473, 6.631], [0.241, 3.421, 5.623], [9.214, 2.897, 5.939], [0.501, 5.32, 14.822], [8.537, 1.519, 5.28], [8.112, 7.9, 5.946], [5.745, 7.101, 8.705], [7.882, 7.853, 7.567], [10.353, 6.924, 7.816], [8.416, 2.4, 12.042], [2.867, 10.193, 18.622], [0.261, 7.298, 9.349], [2.565, 8.876, 15.451], [8.638, 7.157, 11.195], [0.646, 5.904, 10.053], [7.291, 6.694, 8.557], [4.309, 4.074, 6.853], [6.997, 1.531, 14.213], [7.887, 7.952, 13.76], [3.362, 9.729, 8.362], [4.557, 2.524, 7.165], [8.149, 4.062, 5.555], [8.451, 0.153, 7.429], [8.473, 1.536, 8.297], [9.695, 8.039, 10.318], [3.768, 0.239, 9.526], [7.405, 5.312, 7.708], [1.466, 8.359, 9.296], [3.285, 7.091, 7.929], [7.002, 2.208, 8.367], [9.685, 7.836, 5.512], [3.73, 9.839, 12.426], [9.639, 2.106, 11.006], [7.831, 6.382, 10.031], [2.48, 4.038, 10.2], [4.813, 2.866, 11.192], [1.48, 1.415, 12.892], [3.249, 2.78, 10.87], [9.076, 1.238, 9.764], [2.296, 10.491, 12.929], [4.376, 4.826, 8.287], [5.905, 5.45, 14.065], [7.702, 8.105, 12.123], [2.475, 2.518, 12.29], [0.998, 4.382, 9.657], [0.984, 4.418, 8.044], [2.873, 1.548, 9.828], [1.535, 10.08, 15.605], [9.368, 2.627, 7.537], [9.265, 0.782, 15.932], [7.318, 6.586, 5.382], [1.026, 5.926, 5.786], [5.529, 4.662, 5.927], [1.236, 2.935, 19.532], [3.779, 6.347, 21.897], [6.266, 1.101, 23.656], [3.779, 9.847, 21.899], [6.527, 2.843, 19.566], [6.308, 6.348, 21.7], [1.061, 6.343, 21.721], [7.103, 6.58, 14.151], [6.265, 4.599, 23.654], [3.467, 1.093, 23.717], [5.216, 1.145, 19.906], [8.706, 8.095, 23.72], [1.021, 4.594, 23.677], [6.266, 8.104, 23.65], [9.036, 2.84, 21.905], [7.735, 4.447, 19.87], [6.662, 9.846, 19.52], [0.473, 6.609, 13.321], [2.417, 4.736, 19.626], [5.085, 4.442, 20.021], [10.385, 8.042, 19.991], [6.308, 9.854, 21.696], [2.318, 6.344, 23.3], [7.665, 8.148, 19.76], [1.263, 6.453, 16.353], [9.137, 0.992, 18.028], [10.153, 1.092, 22.2], [1.184, 9.723, 19.553], [7.559, 9.845, 23.284], [5.11, 8.236, 20.081], [1.063, 9.845, 21.719], [9.534, 8.099, 13.996], [4.568, 6.384, 18.141], [2.318, 2.843, 23.3], [1.722, 7.716, 14.607], [10.15, 4.592, 22.202], [10.371, 4.519, 20.083], [7.559, 6.345, 23.287], [2.318, 9.844, 23.301], [9.035, 9.843, 21.903], [2.314, 4.72, 16.724], [0.219, 1.131, 19.911], [6.31, 2.843, 21.697], [3.837, 4.478, 18.171], [9.122, 3.405, 15.291], [0.803, 2.027, 14.257], [7.558, 2.842, 23.286], [3.466, 8.094, 23.716], [4.897, 4.597, 22.181], [9.056, 4.546, 18.41], [1.194, 6.309, 19.736], [1.063, 2.839, 21.718], [3.781, 2.846, 21.901], [3.973, 8.343, 18.424], [5.728, 10.416, 14.852], [2.646, 7.92, 16.827], [4.896, 8.098, 22.178], [4.898, 1.097, 22.18], [8.005, 9.821, 17.863], [1.022, 8.096, 23.677], [8.705, 4.592, 23.718], [0.002, 9.911, 17.98], [10.152, 8.095, 22.202], [5.339, 3.129, 17.877], [10.175, 7.739, 16.56], [5.201, 1.297, 16.158], [1.022, 1.096, 23.677], [8.708, 1.091, 23.719], [0.056, 2.958, 17.822], [9.036, 6.344, 21.908], [3.465, 4.596, 23.715], [7.812, 1.127, 19.638], [2.839, 2.502, 18.477], [6.35, 2.446, 12.406], [9.043, 1.863, 14.174], [8.098, 6.203, 17.928], [6.505, 4.036, 13.484], [9.047, 8.058, 18.294], [2.365, 7.906, 19.608], [10.178, 9.473, 15.681], [4.955, 0.252, 13.02], [6.445, 6.316, 19.491], [3.79, 8.241, 12.632], [4.281, 1.102, 18.038], [6.569, 3.12, 15.894], [0.145, 1.2, 11.949], [0.256, 5.87, 18.034], [4.731, 5.91, 13.024], [7.929, 2.891, 17.777], [5.351, 9.726, 17.94], [0.572, 3.422, 15.751], [2.142, 6.255, 12.347]]}, "structure_after_r2SCAN": {"cell_angstrom": [10.5, 10.5, 29.0], "elements": "Si Si Si O O Si O Si O O O O O Si O Si O Si O O O Si O O Si O O O O O Si Si Si O Si Si O Si O O O O Si O Si O O O O O Si Si O O O Si Si O O O Si O O Si O O O O O O O O Hf O O O Hf O O O O O O O O O O O Hf Hf O O O O Hf O Hf Hf Hf Hf Hf O O O O Hf O Hf O Hf Hf O O O O Hf O O Hf O Hf Hf Hf O O Hf Hf O Hf Hf O O O O Hf O O O O O O O O O O Sc Sc O O Sc O Sc O Y O Sc Y O O O O O Sc O", "tags": "10000010011110101010001000001111110011000001101000111111111011110110100012221221221222211111122111212121121212221121112221122111221221211122122111111111111111111111", "positions_angstrom": [[3.661, 6.58, 12.058], [4.351, 6.326, 8.863], [2.448, 8.462, 8.014], [2.838, 4.144, 6.174], [7.627, 9.33, 5.316], [5.653, 1.527, 7.764], [5.207, 0.698, 9.046], [7.677, 0.293, 6.011], [6.146, 0.677, 6.444], [4.045, 9.046, 15.023], [9.424, 6.0, 12.114], [3.99, 6.408, 10.463], [5.405, 4.797, 15.53], [7.079, 5.138, 6.117], [7.193, 8.91, 14.656], [1.261, 4.443, 6.424], [10.402, 3.377, 10.399], [0.442, 7.311, 6.365], [3.914, 9.802, 10.821], [1.574, 8.473, 6.631], [0.241, 3.421, 5.623], [9.214, 2.897, 5.939], [0.506, 5.08, 14.788], [8.537, 1.519, 5.28], [8.112, 7.9, 5.946], [5.745, 7.101, 8.705], [7.882, 7.853, 7.567], [10.353, 6.924, 7.816], [8.459, 2.264, 12.107], [2.715, 9.816, 18.678], [0.271, 7.274, 9.355], [2.558, 8.631, 15.401], [8.642, 7.067, 11.197], [0.686, 5.883, 10.052], [7.291, 6.694, 8.557], [4.309, 4.074, 6.853], [6.951, 1.338, 14.236], [7.857, 7.733, 13.783], [3.362, 9.729, 8.362], [4.557, 2.524, 7.165], [8.149, 4.062, 5.555], [8.451, 0.153, 7.429], [8.473, 1.536, 8.297], [9.702, 7.977, 10.353], [3.77, 0.211, 9.542], [7.405, 5.312, 7.708], [1.463, 8.352, 9.295], [3.285, 7.091, 7.929], [7.002, 2.208, 8.367], [9.685, 7.836, 5.512], [3.71, 9.723, 12.398], [9.656, 2.057, 11.013], [7.829, 6.34, 10.016], [2.469, 3.964, 10.223], [4.798, 2.748, 11.22], [1.47, 1.31, 12.871], [3.225, 2.708, 10.919], [9.057, 1.226, 9.763], [2.291, 10.392, 12.909], [4.376, 4.826, 8.287], [5.865, 5.261, 14.052], [7.696, 7.97, 12.157], [2.469, 2.462, 12.356], [1.0, 4.347, 9.662], [0.984, 4.418, 8.044], [2.832, 1.473, 9.891], [1.572, 9.849, 15.703], [9.368, 2.627, 7.537], [9.215, 0.469, 15.912], [7.318, 6.586, 5.382], [1.026, 5.926, 5.786], [5.529, 4.662, 5.927], [1.073, 2.557, 19.531], [3.609, 5.957, 21.877], [6.096, 0.71, 23.636], [3.609, 9.456, 21.878], [6.374, 2.476, 19.546], [6.139, 5.957, 21.679], [0.892, 5.953, 21.7], [7.11, 6.333, 14.133], [6.096, 4.208, 23.633], [3.297, 0.703, 23.697], [5.052, 0.773, 19.874], [8.536, 7.704, 23.699], [0.851, 4.203, 23.656], [6.096, 7.713, 23.629], [8.866, 2.45, 21.884], [7.579, 4.077, 19.796], [6.493, 9.512, 19.492], [0.453, 6.387, 13.303], [2.223, 4.374, 19.644], [4.924, 4.062, 20.031], [10.185, 7.657, 19.954], [6.138, 9.464, 21.675], [2.148, 5.954, 23.28], [7.49, 7.805, 19.716], [1.226, 6.177, 16.333], [8.989, 0.672, 18.002], [9.984, 0.702, 22.179], [1.006, 9.333, 19.526], [7.389, 9.455, 23.264], [4.94, 7.864, 20.072], [0.893, 9.455, 21.698], [9.491, 7.856, 14.056], [4.435, 6.003, 18.166], [2.148, 2.452, 23.279], [1.607, 7.553, 14.57], [9.981, 4.201, 22.182], [10.17, 4.138, 20.043], [7.389, 5.954, 23.266], [2.148, 9.454, 23.28], [8.866, 9.452, 21.882], [2.23, 4.384, 16.719], [0.059, 0.743, 19.911], [6.141, 2.453, 21.676], [3.68, 4.122, 18.24], [9.102, 3.194, 15.425], [0.736, 1.826, 14.25], [7.389, 2.451, 23.265], [3.296, 7.704, 23.696], [4.727, 4.206, 22.16], [8.901, 4.163, 18.316], [0.933, 5.904, 19.685], [0.893, 2.448, 21.697], [3.612, 2.455, 21.88], [3.83, 7.968, 18.417], [5.683, 10.198, 14.82], [2.707, 7.586, 16.694], [4.726, 7.708, 22.158], [4.729, 0.706, 22.159], [7.836, 9.504, 17.836], [0.852, 7.705, 23.656], [8.535, 4.201, 23.697], [-0.15, 9.586, 17.949], [9.982, 7.704, 22.182], [5.183, 2.807, 17.869], [10.184, 7.438, 16.622], [5.084, 1.014, 16.151], [0.853, 0.706, 23.656], [8.539, 0.7, 23.698], [-0.082, 2.553, 17.832], [8.866, 5.954, 21.887], [3.295, 4.206, 23.694], [7.657, 0.779, 19.634], [2.683, 2.136, 18.485], [6.344, 2.258, 12.397], [8.988, 1.682, 14.255], [7.98, 5.862, 17.901], [6.432, 3.825, 13.492], [8.854, 7.746, 18.242], [2.126, 7.459, 19.416], [10.213, 9.2, 15.712], [4.952, 0.11, 12.997], [6.312, 5.949, 19.475], [3.727, 8.124, 12.586], [4.106, 0.737, 18.005], [6.383, 2.883, 15.884], [0.226, 1.12, 11.828], [0.147, 5.385, 17.908], [4.734, 5.793, 12.999], [7.758, 2.504, 17.733], [5.183, 9.376, 17.911], [0.567, 3.187, 15.811], [2.146, 6.084, 12.357]]}, "run_times": ["melt and quench of 2 cells with the learned potential PET-MAD, 64 runs (164 atoms): 3,015 to 5,520 s each on 4 vCPUs (AMD EPYC, Intel Xeon).", "r²SCAN relaxation, 128 runs (164 atoms): 101 to 997 s each on 16 vCPUs (AMD EPYC, Intel Xeon).", "HSE06 single point, 4 runs (164 atoms): 421 to 898 s each on 16 vCPUs (AMD EPYC, Intel Xeon)."]}